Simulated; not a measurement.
{"formula": "Y3NiPt2In3", "space_group": "P-62m", "property": "plasma frequency and Fermi velocity", "method": {"name": "r²SCAN", "program": "The DFT code and BoltzTraP2 26.3.1", "known_error": "In our tests on 28 metals, its plasma frequencies missed the measured ones by 13% in the median and were mostly too high, most of all in the magnets Fe and FeSn, at 1.7 and 2.6 times the measured."}, "notes": ["BoltzTraP2 interpolated the bands from 1525 irreducible k-points. The sums over the Fermi surface are at 300 K, without spin–orbit coupling. The plasma frequency is Drude's, unscreened. All electrons are taken to have one mean free path λ, which isn't calculated. Correlations that make electrons heavier are left out."], "values": {"plasma_frequency_eV": 3.92, "rms_fermi_velocity_1e5_m_per_s": 3.81, "resistivity_times_mean_free_path_1e-16_ohm_m2": 14.8, "lowest_plasma_frequency_eV": 3.05, "highest_plasma_frequency_eV": 5.24, "resistivity_times_mean_free_path_along_best_axis_1e-16_ohm_m2": 9.36, "resistivity_times_mean_free_path_along_worst_axis_1e-16_ohm_m2": 21.0}, "structure": {"cell": {"a": 7.625, "c": 3.759}, "sites": [["Y", "3f", 0.4107, 0, 0], ["Ni", "1a", 0, 0, 0], ["Pt", "2d", "1/3", "2/3", 0.5], ["In", "3g", 0.7532, 0, 0.5]], "relaxed_in": "r²SCAN", "starting_structure": "a calculated one from the Open Quantum Materials Database"}, "ground_state": {"method": "r²SCAN", "program": "dft", "energy_above_hull_meV_per_atom": 0, "magnetic_order": "none"}, "notes_on_the_results": {"notes": ["The plasma frequency is 3.05 eV in the ab plane and 5.24 along c, with a root mean square of 3.92. On their own k-mesh, these sums have 0.85 states per eV and atom at the Fermi level.", "The resistivity times λ is 21.0 × 10⁻¹⁶ Ω m² in the ab plane and 9.36 along c, with a harmonic mean of 14.8."]}, "run_times": {"this_property": ["r²SCAN single point with band energies (9 atoms, 275 k-points, bands at 49 k-points): 20 s on 4 vCPUs (AMD EPYC).", "r²SCAN single point with band energies, 8 runs (9 atoms, 275 k-points): from 11 s (bands at 120 k-points) to 67 s (bands at 1,525 k-points) on 16 vCPUs (AMD EPYC), summing to 3.5 min.", "BoltzTraP2, band interpolation and Boltzmann transport, 5 runs (9 atoms, 6 bands): from 6 s (49 irreducible k-points) to 22 s (1,525 irreducible k-points) on 4 vCPUs (Intel Xeon), summing to 47 s.", "Together these used 61 vCPU-minutes."]}}